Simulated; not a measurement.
{"formula": "Lu2MnS4", "space_group": "Fd-3m", "property": "Bader charges", "method": {"name": "r²SCAN, with Bader's analysis of the density", "program": "our DFT code", "known_error": "In our tests on over 100 crystals, our DFT code's and VASP's mean charges of an element differed by 0.01 e in the median, and by about 0.3 e at most, in perchlorates, where our DFT code's match a calculation with all the electrons."}, "notes": ["A Bader charge is not an oxidation state: in a salt it's usually smaller, and in an alloy it also counts how the atoms share the space.", "Our own script averages the atoms' charges, and gives any maximum of the density on a bond between two like atoms of a non-metal or metalloid to those atoms.", "The remaining notes are on the crystal's structure and ground state.", "r²SCAN can choose the wrong magnetic order, or give one to a crystal that really has none."], "caution": "The crystal's structure or ground state is in some doubt; see the notes after the results.", "structure": {"origin_choice": 2, "cell": {"a": 10.899}, "sites": [["Lu", "16c", 0, 0, 0], ["Mn", "8b", 0.375, 0.375, 0.375], ["S", "32e", 0.2453, 0.2453, 0.2453]], "relaxed_in": "r²SCAN", "starting_structure": "a measured one from the Crystallography Open Database"}, "values": {"mean_charges_e": {"Lu": 2.0, "Mn": 1.29, "S": -1.32}, "mean_basin_volumes_Å3": {"Lu": 13.6, "Mn": 14.9, "S": 29.9}}, "ground_state": {"method": "r²SCAN", "program": "our DFT code", "energy_above_hull_meV_per_atom": 0, "magnetic_order": "antiferromagnetic"}, "notes_on_the_results": {"notes": ["The remaining notes are on the crystal's structure and ground state.", "Without a U, the gap in r²SCAN of a compound with moments on an open d shell can be several times too narrow."]}, "run_times": {"this_property": ["Our DFT code, r²SCAN single point with Bader charges (28 atoms, 64 k-points, spin-polarised): 46 s on 16 vCPUs (AMD EPYC)."]}}